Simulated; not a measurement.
{"material": "amorphous Zn₆₈Zr₂₁Ga₁₁ oxide", "family": "amorphous oxide semiconductors", "design": {"base": "Zn", "second": "Ga", "second_percent": 11, "third": "Zr", "third_percent": 21, "fourth": null, "fourth_percent": 0}, "nominal_atomic_percent": {"Ga": 4.86, "O": 55.85, "Zn": 30.02, "Zr": 9.27}, "method": "The learned potential PET-MAD-S 1.6 cooled 6 melts of about 101 atoms (starting temperature 3300 to 3900 K) at 72 to 86 K/ps, with its pressure corrected to DFT's, to 45% of their starting temperature, and then to 300 K in a few ps. r²SCAN+rVV10 then relaxed each glass's atoms and volume at 0 K. Springs kept the hot anions from pairing. So fast a quench leaves more disorder than a real glass has, and the composition may really crystallise or unmix. VASP then calculated the cells in r²SCAN+rVV10 at one k-point, without spin. A cell counts as relaxed if no force is over 0.15 eV/Å. A learned potential proposes how the ions follow a strain or a field, and directions in which it slides are pinned. That can leave one cell's modulus a fifth too high. The moduli are Voigt's averages, an upper bound. Neighbours are counted within 1.32 times the cation's usual distance to its three nearest anions, and their means are over the cations. The mean bond length averages each kind of bond's median. The formation energy is from the elements' crystals and molecules, whose runs had their own cutoff and k-meshes, with no correction. The electrons' responses are plain r²SCAN's. ε∞ is from our DFT code, by perturbation theory on a 3×3×3 mesh, with the cells as VASP had relaxed them. The ions' part of κ is VASP's, with Born charges from a finite field at one k-point. The spectrum is VASP's, of independent electrons on a 3×3×3 mesh, with the empty bands raised by HSE06's shift. Tauc's line is fitted where α is 30,000 to 200,000 per cm, and no gap is given where it ends well below the cells' lowest transitions. The index is at 633 nm, from our DFT code's ε∞, with that spectrum's dispersion.", "check_against_measurements": {"summary": "Against measurements on dense films and bulk glasses of oxides and oxynitrides, this method's mean error, and its root-mean-square error in a change, were: density 1% low and 5% (45 cases); Young's modulus 18% low and 21% (29 cases); index 1% high and 3% (34 cases); dielectric constant κ 3% low and 37% (76 cases); Tauc gap 13% low and 23% (31 cases, and 1 with no value). Over amorphous materials of all sorts, they were 1% high and 2% for 50 bond lengths, and 1% high and 13% for 53 coordination numbers. No formation energy or thermal conductivity was compared. Those cases had ε∞ from VASP's finite field at one k-point, so the index and κ with our DFT code's ε∞ haven't been compared with measurements.", "properties": {"density": {"bar": "met", "least_change_taken_as_resolved": "12%"}, "Young's modulus": {"bar": "missed, with an error in a change of 21% (23% among films), against a bar of 11% and 64% for predicting no change", "least_change_taken_as_resolved": "26%"}, "refractive index": {"bar": "missed, with an error in a change of 4.1% among films, against a bar of 3.5% and 19% for predicting no change", "least_change_taken_as_resolved": "7%"}, "dielectric constant κ": {"bar": "missed, with an error in a change of 37% (45% among films), against a bar of 15% and 90% for predicting no change", "least_change_taken_as_resolved": "57%"}, "mean bond length": {"bar": "missed, with an error in a change of 2.7% among films, against a bar of 2% and 22% for predicting no change", "least_change_taken_as_resolved": "4%"}, "mean coordination number": {"bar": "missed, with an error in a change of 13% (15% among films), against a bar of 10% and 69% for predicting no change", "least_change_taken_as_resolved": "17%"}}}, "density_g_per_cm3": {"mean": 5.433, "standard_error": 0.036, "cells": 6}, "youngs_modulus_gpa": {"mean": 99.392, "standard_error": 1.526, "cells": 6}, "refractive_index": {"mean": 2.069, "standard_error": 0.006, "cells": 4}, "static_dielectric_constant": {"mean": 16.383, "standard_error": 0.326, "cells": 4}, "mean_coordination": {"mean": 4.672, "standard_error": 0.029, "cells": 6}, "mean_bond_length_angstrom": {"mean": 2.014, "standard_error": 0.003, "cells": 6}, "formation_energy_ev_per_atom": {"mean": -2.164, "standard_error": 0.011, "cells": 6}, "reuss_lower_bound_on_youngs_modulus_gpa": 89.328, "neighbours": {"Ga": {"O": {"number": 4.267, "median_distance_angstrom": 1.874}}, "O": {"Ga": {"number": 0.378, "median_distance_angstrom": 1.874}, "Zn": {"number": 2.295, "median_distance_angstrom": 1.99}, "Zr": {"number": 1.021, "median_distance_angstrom": 2.121}}, "Zn": {"O": {"number": 4.275, "median_distance_angstrom": 1.99}}, "Zr": {"O": {"number": 6.179, "median_distance_angstrom": 2.121}}}, "notes_on_the_results": {"remarks": ["HSE06's highest filled and lowest empty levels at Γ, which may be a defect's, lie 3.67, 3.24, 3.44, 3.36 eV apart in the cells. It puts the six levels on each side of the gap 1.26 eV further apart, on average, than r²SCAN does.", "No Tauc gap is given, since the fitted line ends below the cells' lowest transitions.", "The cells' own indices are 2.072, 2.067, 2.083, 2.054, and those cells' mean density is 5.477 g/cm³."]}, "run_times": ["r²SCAN response to a field in our DFT code, 4 runs (97 to 104 atoms): 25 to 31 s each on one H100."]}